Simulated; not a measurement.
{"formula": "CaBe2N2", "space_group": "I4/mcm", "property": "Raman spectrum", "method": {"name": "harmonic modes at Γ, from force constants, Born charges and Raman tensors by perturbation theory in r²SCAN, with Placzek's formula for a powder's areas at 532 nm and 300 K, off resonance", "program": "The DFT code, with our own scripts for the modes, their symmetries and their areas", "known_error": "In our tests on 40 insulators, half of 110 measured Raman lines were met within 1.4%, and nine in ten within 7%; the line of largest area was the one that is measured strongest in 8 of 10 crystals (whose spectra we took from memory), and no efficiency was set against a measured one."}, "notes": ["Strongest means of largest area. Widths aren't calculated, and a narrow line may stand taller.", "Only a few kinds of bond are examined in naming a mode's motion, so it may also stretch others.", "The remaining notes are on the crystal's structure and ground state.", "The gap in r²SCAN is typically 20 to 30% too narrow, by our tests."], "caution": "Some of these results are doubtful; see the notes after them.", "structure": {"cell": {"a": 5.534, "c": 6.843}, "sites": [["Ca", "4a", 0, 0, 0.25], ["Be", "8h", 0.1259, 0.6259, 0], ["N", "8h", 0.3305, 0.8305, 0]], "relaxed_in": "r²SCAN", "starting_structure": "a measured one from the Crystallography Open Database"}, "values": {"lines_allowed_by_symmetry": 9, "strongest_line_cm-1": 272, "strongest_line_percent_of_area": 34, "strongest_line_efficiency_1e-9_per_cm_per_sr": 30, "total_efficiency_1e-9_per_cm_per_sr": 89, "lines": [{"frequency_cm-1": 146, "symmetry": "Eg", "area_percent_of_strongest": 57, "kinetic_energy_and_motion": "Ca 91%"}, {"frequency_cm-1": 236, "symmetry": "Eg", "area_percent_of_strongest": 20, "kinetic_energy_and_motion": "N 85%"}, {"frequency_cm-1": 272, "symmetry": "B1g", "area_percent_of_strongest": 100, "kinetic_energy_and_motion": "N 86%"}, {"frequency_cm-1": 545, "symmetry": "Eg", "area_percent_of_strongest": 10, "kinetic_energy_and_motion": "Be 77%"}, {"frequency_cm-1": 681, "symmetry": "A1g", "area_percent_of_strongest": 3, "kinetic_energy_and_motion": "N 66%, Be 34%"}, {"frequency_cm-1": 726, "symmetry": "B1g", "area_percent_of_strongest": 14, "kinetic_energy_and_motion": "Be 86%; stretches Be–N"}, {"frequency_cm-1": 869, "symmetry": "B2g", "area_percent_of_strongest": 26, "kinetic_energy_and_motion": "N 72%, Be 28%; stretches Be–N"}, {"frequency_cm-1": 1092, "symmetry": "B2g", "area_percent_of_strongest": 12, "kinetic_energy_and_motion": "Be 72%, N 28%; stretches Be–N"}, {"frequency_cm-1": 1112, "symmetry": "A1g", "area_percent_of_strongest": 53, "kinetic_energy_and_motion": "Be 66%, N 34%; stretches Be–N"}], "optical_modes_by_where_symmetry_allows_them": {"Raman": "2A1g + 2B1g + 2B2g + 3Eg", "infrared": "2A2u + 4Eu", "neither Raman nor infrared": "3A2g + 2B1u"}, "mean_electronic_permittivity": 4.77}, "ground_state": {"method": "r²SCAN", "program": "dft", "energy_above_hull_meV_per_atom": 0, "magnetic_order": "none"}, "notes_on_the_results": {"notes": ["In the vibration at 272 cm⁻¹, with the largest move of an atom taken as 0.1 Å, the first-order changes of length include −0.02 to +0.02 Å for Be–N (1.60 to 1.65 Å long, and changing most at 1.65) and −0.07 to +0.07 Å for Ca–N (2.67 Å long).", "With a least direct gap of only 3.02 eV in r²SCAN, the Raman strengths are rough, and in our test a gap of 1.2 eV gave ZnO the wrong strongest line. They grow fast as a gap narrows, so any error in the gap shows in them, and a laser of 2.33 eV that is near the real gap, or above it, gives other strengths, by resonance.", "A separate calculation of its harmonic spectrum, by frozen waves, found no imaginary mode at its own wavevectors."]}, "run_times": {"this_property": ["r²SCAN DFPT Γ-point phonons, permittivity and Born charges with their ground state (10 atoms, 5×5×5 k-mesh, further k-points of its own for the field's response): 11 s on 16 vCPUs (AMD EPYC).", "r²SCAN DFPT Raman tensors and χ⁽²⁾ with their ground state (10 atoms, 3×3×3 k-mesh, 5×5×5 k-mesh for the density and further k-points of its own for the field's response): 15 s on 16 vCPUs (Intel Xeon).", "Together these used 6.9 vCPU-minutes."]}}